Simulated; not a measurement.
{"formula": "ScTaO4", "space_group": "Pnc2", "property": "relaxed structure and formation energy", "method": {"name": "r²SCAN", "program": "dft", "known_error": "On oxides and halides in our tests, it missed measured formation enthalpies by 0.07 eV per atom and volumes by 1% on average. Its competing phases and elements may have used any of our builds. Put on one zero, their energies agreed within 0.13 meV per atom in nine of ten, but about one magnetic run in fifty ended in another state."}, "notes": ["A learned potential took the relaxation's first steps, and DFT finished it. No distortion of lower symmetry was looked for, except any that an order of spins or orbitals brings, so the crystal may be unstable against one.", "The values with spin–orbit coupling rest on a further run, with no atom moved. All the others leave it out.", "The hull is built from a list of measured and predicted phases of these elements, in the same method. Most of those were relaxed by a learned potential and then loosely by DFT, which in a few left the potential's cell as it was.", "In our tests the cohesive energies of 22 transition metals missed by 0.4 eV per atom on average, and a compound carries its elements' errors in proportion.", "A label such as O1 counts that element's sites, in the structure's order.", "The formation energy is relative to hcp Sc (ferromagnetic in r²SCAN, unlike the real metal; the moments lower that metal by about 40 meV per Sc atom), bcc Ta and O₂ molecules.", "In a wide-gap oxide of Ti, V, Nb, Ta, Mo or W, the gap in r²SCAN is typically 0 to 15% below the measured edge of absorption, by our tests."], "structure": {"cell": {"a": 5.141, "b": 4.781, "c": 5.686}, "sites": [["Sc", "2a", 0, 0, 0], ["Ta", "2b", 0.5, 0, 0.354], ["O", "4c", 0.1862, 0.212, 0.2857], ["O", "4c", 0.342, 0.738, 0.5638]], "relaxed_in": "r²SCAN", "before_relaxation": {"source": "a calculated one from the Alexandria database", "space_group": "Pnc2", "cell": {"a": 5.191, "b": 4.817, "c": 5.748}, "sites": [["Sc", "2a", 0, 0, 0], ["Ta", "2b", 0.5, 0, 0.3504], ["O", "4c", 0.1848, 0.2114, 0.2856], ["O", "4c", 0.3432, 0.737, 0.5602]]}}, "values": {"formation_energy_eV_per_atom": -3.464, "energy_above_hull_meV_per_atom": 17, "cohesive_energy_eV_per_atom": 7.36, "band_gap_eV": 4.15, "gap_is_direct": true, "least_direct_gap_eV": 4.15, "density_g_per_cm3": 6.89, "volume_Å3_per_atom": 11.65, "magnetic_order": "none", "formation_energy_with_spin_orbit_eV_per_atom": -3.462, "band_gap_with_spin_orbit_eV": 4.13, "least_direct_gap_with_spin_orbit_eV": 4.13, "dimensions_of_bonding": 3, "is_polar": true, "nearest_neighbours_Å": {"Ta–O": 1.91, "Sc–O": 2.07}, "neighbours": {"Sc": "6 O (2 at 2.07, 2 at 2.13 and 2 at 2.14 Å) [ScO₆ octahedron, angles 76 to 108°]", "Ta": "6 O (2 at 1.91, 2 at 1.94 and 2 at 2.16 Å) [TaO₆ octahedron, uneven bonds, angles 79 to 103°]", "O1": "1 Ta at 1.94 Å and 2 Sc at 2.07 and 2.14 Å", "O2": "2 Ta at 1.91 and 2.16 Å and 1 Sc at 2.13 Å"}, "shortest_distances_of_other_pairs_Å": {"Sc–Ta": 3.26, "Sc–Sc": 3.71, "Ta–Ta": 3.71}, "lowest_mixture_of_other_formulas": [{"formula": "Ta2O5", "space_group": "C2/c", "share_of_atoms": 0.583, "formation_energy_eV_per_atom": -3.09, "structure_is_by_analogy": true}, {"formula": "Sc2O3", "space_group": "Ia-3", "share_of_atoms": 0.417, "formation_energy_eV_per_atom": -3.857, "structure_is_from": "the Materials Project"}], "energy_above_that_mixture_meV_per_atom": -54}, "notes_on_the_results": {"notes": ["Through its 6 O, Sc shares edges with 2 Ta, and corners with 4 Sc (Sc–O–Sc 124°) and 4 Ta. Through its 6 O, Ta shares edges with 2 Sc, and corners with 4 Sc and 4 Ta (Ta–O–Ta 131°).", "The crystal lies 17 meV per atom above another structure of this formula, one from the Materials Project in space group P2/c. That structure has a formation energy of −3.481 eV per atom and 11.6 Å³ per atom, and is listed with 12 atoms in its primitive cell. On its own mesh of k-points, that structure's gap is 4.7 eV in r²SCAN. The Materials Project or the COD lists a sample in that space group.", "No moments survive from a start with parallel spins.", "The band gap is direct, at Γ."]}, "run_times": {"relaxation_and_ground_state": ["The learned potential PET-MAD, first guess at the structure, which DFT may not use (12 atoms): 16 s on 4 vCPUs (AMD EPYC).", "r²SCAN single point, 3 runs (12 atoms): from 7 s (48 k-points) to 12 s (256 k-points) on 4 vCPUs (AMD EPYC), summing to 29 s.", "r²SCAN relaxation (12 atoms, 72 k-points, 6 steps): 13 s on 4 vCPUs (AMD EPYC).", "r²SCAN single point with band energies, 2 runs (12 atoms, 72 k-points): 8 s (bands at 4 k-points) and 18 s (bands at 95 k-points) on 4 vCPUs (AMD EPYC).", "r²SCAN+SOC single point with band energies (12 atoms, 48 k-points, bands at 11 k-points): 9 s on 16 vCPUs (AMD EPYC).", "Together these used 8.0 vCPU-minutes."]}}